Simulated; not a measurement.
{"formula": "Ba7Zr(BO3)6", "space_group": "R-3", "property": "surface energy and band edges", "of": {"face": "(1 1 -2 0)", "termination": "half a plane of Ba2O2, with Ba at 0.78 Å beneath it as cut"}, "method": {"name": "r²SCAN on a slab, with HSE06 for the band edges that are marked so", "program": "dft", "known_error": "In our tests on ten faces, ionisation energies were on average 0.4 eV off in HSE06 and 0.8 in r²SCAN, and up to 1.1 and 1.7 too low (MgO), and seven faces' affinities 0.3 and 0.4 eV off on average, and up to 0.9 and 1.2; the surface energy is untested."}, "notes": ["The band edges are the crystal's own, and leave out the face's states in the gap.", "The cut leaves half of one plane on each side, and a face that ends in a whole plane can have very different values.", "The cut breaks 24.5 Ba–O (2.61 to 3.21 Å) bonds per nm², for the two new faces together.", "The slab is bare and stoichiometric. A learned potential (PET-OMat) chose its cut and starting positions, from which r²SCAN relaxed it, with its middle held. A reconstruction may have been missed.", "The remaining notes are on the crystal's structure and ground state.", "The gap in r²SCAN is typically 20 to 30% too narrow, by our tests."], "caution": "Some of these results are doubtful; see the notes after them.", "structure": {"cell": {"a": 13.146, "c": 9.697}, "sites": [["Ba", "3a", 0, 0, 0], ["Ba", "18f", 0.0396, 0.4667, 0.309], ["Zr", "3b", 0, 0, 0.5], ["B", "18f", 0.0583, 0.1952, 0.248], ["O", "18f", -0.0032, 0.7459, 0.7961], ["O", "18f", 0.0382, 0.1495, 0.3839], ["O", "18f", 0.0443, 0.8656, 0.1677]], "relaxed_in": "r²SCAN", "starting_structure": "a guess, made by putting other elements into another crystal's structure, and relaxing or resizing it with learned potentials", "slab": {"atoms": 96, "thickness_A": 19.7, "surface_cell": {"a": 8.25, "b": 9.7, "gamma": 66.9}}}, "values": {"surface_energy_J_per_m2": 0.73, "ionisation_energy_eV": 3.81, "electron_affinity_eV": -0.76, "ionisation_energy_hse06_eV": 4.59, "electron_affinity_hse06_eV": -1.15, "filled_surface_states_above_valence_top_eV": 0.17, "tensile_surface_stress_averaged_over_directions_N_per_m": 0.7, "outer_atoms_move_out_from_slab_middle_A": {"Ba": -0.22, "O": -0.18}}, "ground_state": {"method": "r²SCAN", "program": "dft", "energy_above_hull_meV_per_atom": 0, "magnetic_order": "none"}, "notes_on_the_results": {"notes": ["Relaxing moves Ba atoms by up to 1.5 Å, so the values are of a face that has rearranged, and may no longer end as it was cut.", "The slab's lowest empty level lies 1.1 eV below the crystal's conduction band. It isn't counted as a state of the face, since it is bound by under 0.7 eV, if at all, and so probably spreads into the vacuum."]}, "run_times": {"this_property": ["The learned potential PET-OMat, first guess at the structure, which DFT may not use (32 atoms): 9 s on 4 vCPUs (AMD EPYC).", "The learned potential PET-OMat, screening and relaxations of candidate slabs, 4 runs: from 3.7 min (at most 128 atoms, 1 face) to 27 min (at most 128 atoms, 13 faces) on 16 vCPUs (AMD EPYC), summing to 48 min.", "r²SCAN single point, 13 runs: from 17 s (64 atoms, 4 k-points, cell with vacuum) to 13 min (160 atoms, 36 k-points, cell with vacuum) on 16 vCPUs, summing to 31 min.", "r²SCAN single point, 3 runs (32 atoms): from 31 s (36 k-points) to 41 s (45 k-points) on 4 vCPUs, summing to 1.8 min.", "r²SCAN relaxation in a fixed cell, 6 runs (4 k-points, cell with vacuum): from 36 s (64 atoms, 12 steps) to 6.1 min (160 atoms, 23 steps) on 16 vCPUs, summing to 12 min.", "r²SCAN single point with band energies, 3 runs (9 k-points, cell with vacuum): from 97 s (96 atoms, bands at 17 k-points) to 5.5 min (160 atoms, bands at 14 k-points) on 16 vCPUs, summing to 9.1 min.", "r²SCAN single point with band energies (32 atoms, 3×3×3 k-mesh, bands at 1 k-point): 13 s on 4 vCPUs (Intel Xeon).", "HSE06 single point with band energies (32 atoms, 3×3×3 k-mesh, bands at 1 k-point): 28 s on 16 vCPUs (AMD EPYC).", "HSE06 single point, 2 runs (64 atoms, 4 k-points, cell with vacuum): 67 to 80 s each on 16 vCPUs (AMD EPYC).", "Together these used 28 vCPU-hours.", "These runs were for 4 cuts of its faces together."]}}